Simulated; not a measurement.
{"step": "CH2C(CH2)CHO* → CH2C(CH2)CO* + H*", "face": "Ru(0001)", "about": "Part of a network of reactions for the thermal atomic layer deposition of Ru on itself. The slab was cut from the crystal at rev-vdW-DF2's lattice (a = 2.711, c = 4.276 Å), and is 6.4 Å thick, with its lowest 50% of atoms held. In rev-vdW-DF2's tests of this slab with Cl, CO and an adatom, a finer k-mesh than the energies' moved an energy of adsorption by up to 0.01 eV (0.5%), a wider cell (where the site was the same) by 0.01 eV (0.6%), and more held layers by 0.07 eV (3.3%), where the percentages are of those energies' mean size.", "method": "Plane-wave PAW DFT in our DFT code. rev-vdW-DF2 made the structures and vibrations, from starts that learned potentials proposed, and r²SCAN+rVV10, optB88-vdW and RPBE are single points on those structures. optB88-vdW is close kin to rev-vdW-DF2, so their agreement shows little, and RPBE has no dispersion, so it binds large fragments too weakly. A star marks what is adsorbed. Each fragment is alone in its cell on a clean face, where a film that grows is crowded and rough. Energies are electronic, with no zero-point energy unless they say so. The slab is Ru64, with its lowest 32 atoms held, in a cell of 1.02 nm² by 22.5 Å, with a dipole correction. Its k-mesh is 2×2 shifted for structures and 3×3 shifted for energies, which are extrapolated from a Gaussian smearing of 0.2 eV. Each energy had a search for lower electronic states. rev-vdW-DF2's also tested for a magnet, and the other methods have spin only where it found one. Wavenumbers are with the slab held still, so by the reduced mass the stretch of a bond to one of its atoms is too low, by up to about half where that atom is much the lighter. Reactants and products are each at their lowest found, and apart, from runs that aren't among those timed here. Atoms count as bonded within 1.22 times the sum of their covalent radii plus 0.1 Å, and hollows of different stacking aren't told apart.", "search": "The learned potential PET-MAD began 18 scans and 40 guesses with the bonds half made, and refined the lowest, which it also tried at 24 other places. Another learned potential climbed from 32 copies of the lowest tops. DFT tried 1 of the lowest paths, and a lower one may exist. Moves between sites and conformers are taken to be faster than the step. One calculator jumped between all these structures, which is the likely cause of any warning on its trajectory's energy.", "known_errors": ["Against 15 barriers of small molecules on Ru, Rh, Ir and NiAl, derived from measurements (three are those of functionals that match molecular beams, one of them RPBE), the mean absolute error was 0.41 eV (46% of the mean size) in rev-vdW-DF2, 0.50 (55%) in r²SCAN+rVV10, 0.35 (39%) in optB88-vdW and 0.16 (18%) in RPBE. On average rev-vdW-DF2 put the 7 from the gas 0.56 eV (77%) too low, the 5 splittings on the surface 0.29 eV (31%) too low and the 3 recombinations 0.28 eV (22%) too high. In rev-vdW-DF2, 29 differences between them of over 0.2 eV (0.87 on average) were 58% off, and 86% had the right sign. So rev-vdW-DF2 missed our pass mark (0.2 eV and 25%, with differences under 50% off and 85% right in sign). RPBE met it. Trends between faces are barely tested. No measured case had a halogen, a precursor or a large ligand, or was on Mo or a silicide.", "A random 162 steps were searched again on PET-MAD alone, about three times as hard and from another seed. In rev-vdW-DF2 its top was over 0.1 eV lower (about 14% of a typical barrier) in 24, and that much higher in 11. Only 10 of the lower ones were converged saddles that lead to the products, and those were at most 0.5 eV lower.", "As a test of the program alone, VASP made r²SCAN+rVV10 single points on the same structures for 1099 steps of smaller fragments without spin. Its barriers differed from our DFT code's by a mean 0.004 eV (0.6% of their mean size), and by at most 0.03."], "outcome": "The top is a saddle that was converged on DFT's forces, with a negative curvature along its mode. DFT relaxations from its two sides gave the structures before and after it. Those could stop at 0.05 eV/Å, so either may be a shelf and no true minimum.", "top_above_the_reactants_eV": {"rev-vdW-DF2": 0.33, "r²SCAN+rVV10": 0.27, "optB88-vdW": 0.41, "RPBE": 0.31, "range": "0.14 eV, 42% of their mean size (0.14 eV without RPBE)"}, "reaction_energy_eV": {"rev-vdW-DF2": -0.18, "r²SCAN+rVV10": -0.25, "optB88-vdW": -0.09, "RPBE": -0.2, "range": "0.16 eV, 89% of their mean size (0.16 eV without RPBE)", "signs": "agree"}, "rates": {"about": "By transition-state theory, at kT/h over the highest in free energy of the top and the two sides, with no tunnelling, diffusion or count of equivalent paths. Where two fragments meet, a constant is per site, and is to be multiplied by both coverages. The adsorbate's atoms vibrate harmonically on a rigid slab, with imaginary modes and those under 50 cm⁻¹ raised to that, which understates the entropy of what is loosely bound.", "°C": [200, 300, 400], "forward": {"rev-vdW-DF2_zero_point_change_to_the_top_eV": -0.14, "rev-vdW-DF2_prefactor_over_the_top_at_300_°C_per_s": "9.1e+12", "log10_rate_constant_per_s": {"rev-vdW-DF2": [10.8, 11.3, 11.6], "r²SCAN+rVV10": [11.5, 11.8, 12.0], "optB88-vdW": [9.9, 10.5, 10.9], "RPBE": [11.1, 11.5, 11.8], "range": [1.6, 1.3, 1.1], "range_without_RPBE": [1.6, 1.3, 1.1]}}, "backward": {"rev-vdW-DF2_zero_point_change_to_the_top_eV": 0.0, "rev-vdW-DF2_prefactor_over_the_top_at_300_°C_per_s": "8.5e+12", "log10_rate_constant_per_s": {"rev-vdW-DF2": [7.5, 8.5, 9.2], "r²SCAN+rVV10": [7.4, 8.4, 9.1], "optB88-vdW": [7.6, 8.5, 9.2], "RPBE": [7.6, 8.5, 9.2], "range": [0.2, 0.1, 0.1], "range_without_RPBE": [0.2, 0.1, 0.1]}}}, "in_rev-vdW-DF2": {"apart": {"CH2C(CH2)CHO*": "C to 1 Ru (×3); O to 1 Ru", "CH2C(CH2)CO*": "C to 1 Ru (×3); C to 3 Ru; O to 1 Ru", "H*": "H to 3 Ru"}, "along_the_path": {"before": {"eV_against_the_top_on_the_structures_mesh": -0.12, "parting_C8–H9_Å": 1.19, "bonded": "C to 1 Ru (×3); C to 2 Ru; H to 1 Ru; O to 1 Ru"}, "top": {"eV_against_the_top_on_the_structures_mesh": 0.0, "parting_C8–H9_Å": 1.53, "bonded": "C to 1 Ru (×3); C to 3 Ru; H to 1 Ru; O to 1 Ru"}, "after": {"eV_against_the_top_on_the_structures_mesh": -0.51, "parting_C8–H9_Å": 2.84, "bonded": "C to 1 Ru (×3); C to 3 Ru; H to 3 Ru; O to 1 Ru"}}, "at_the_top": {"bonds_to_the_slab_Å": {"C1–Ru(s)": [2.27], "C4–Ru(s)": [2.22], "C5–Ru(s)": [2.17], "C8–Ru(s)": [2.08, 2.37, 2.49], "H9–Ru(s)": [1.69], "O10–Ru(s)": [2.11]}, "own_bonds_Å": {"C1–C4": 1.43, "C4–C5": 1.47, "C4–C8": 1.47, "C8–O10": 1.29}, "bader_charge_e": -0.78, "bader_charges_e": {"C1": -0.15, "C4": -0.06, "C5": -0.15, "C8": 0.52, "O10": -1.04}, "work_function_eV": {"clean": 5.3, "with_it": 4.9}, "d_band_centre_of_the_bonded_atoms_when_clean_eV": -1.46, "largest_move_of_a_slab_atom_Å": 0.14, "wavenumbers_cm-1": "705i 101 130 188 269 324 354 371 418 518 558 621 632 656 735 852 885 927 974 991 1217 1297 1318 1400 1426 1750 2964 3022 3030 3106", "structure_Å": "C1 0.00 0.00 2.31; H2 -0.19 1.03 2.62; H3 -0.74 -0.73 2.63; C4 1.35 -0.42 2.15; C5 1.80 -1.82 2.17; H6 2.81 -1.96 2.59; H7 1.08 -2.49 2.64; C8 2.27 0.64 1.70; H9 3.71 0.10 1.73; O10 2.17 1.88 2.06; Ru(s) 0.60 0.06 0.12; Ru(s) 2.00 -2.25 0.05; Ru(s) 2.03 2.48 0.04; Ru(s) 3.44 0.09 0.06"}}, "run_times": ["a search for a fragment's poses with the learned potential PET-MAD (74 atoms): 221 s on 16 vCPUs (AMD EPYC).", "a search for a step's saddles with the learned potential PET-MAD (74 atoms): 425 s on 16 vCPUs (AMD EPYC).", "rev-vdW-DF2 search for a saddle and its ends in our DFT code, with the learned potential PET-MAD choosing the steps (74 atoms): 373 s on 16 vCPUs (AMD EPYC).", "rev-vdW-DF2 relaxation of a slab in our DFT code (64 atoms): 29 s on 16 vCPUs (AMD EPYC).", "rev-vdW-DF2 single point on a slab in our DFT code, with a search for lower electronic states, 3 runs (64 to 74 atoms): 16 to 310 s each on 16 vCPUs (AMD EPYC).", "r²SCAN+rVV10 single point on a slab in our DFT code, with a search for lower electronic states, 2 runs (64 to 74 atoms): 112 to 130 s each on 16 vCPUs (AMD EPYC).", "optB88-vdW single point on a slab in our DFT code, with a search for lower electronic states, 2 runs (64 to 74 atoms): 32 to 57 s each on 16 vCPUs (AMD EPYC).", "RPBE single point on a slab in our DFT code, with a search for lower electronic states, 2 runs (64 to 74 atoms): 24 to 44 s each on 16 vCPUs (AMD EPYC).", "searches for saddles and their ends with a learned potential, and not DFT (74 atoms): 13 s on one shared H100.", "rev-vdW-DF2 force constants of an adsorbate by finite differences in our DFT code, 2 runs (74 atoms): 336 to 363 s each on 16 vCPUs (AMD EPYC)."]}